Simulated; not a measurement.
{"formula": "Pd9Si2", "space_group": "Pnma", "property": "orbital make-up of the electronic states", "method": {"name": "r²SCAN, with Löwdin's projections of the states", "program": "our DFT code", "known_error": "In our tests on 61 crystals, our DFT code and VASP agreed within 0.05 eV on a centre and 1 point on a share nine times in ten, but another choice of orbitals often changes a share by 10 to 60% of itself, and typically moves a centre by 0.1 eV, or by 0.3 for an early metal's d and 0.7 for a metal's p."}, "notes": ["Our DFT code projects the states on free atoms' orbitals, made orthogonal by Löwdin's method, and our own script averages over energy, so counts and shares are approximate.", "A shell's centre is the mean energy of the middle 80% of its filled states, over all its element's atoms, and its marks are the means around their 10% and 90% points. Its count includes its share of the bonds, so a formally empty shell has one too.", "Energies are from the Fermi level, and states are counted down to −12 eV, or −17 for Si 3p. A shell may have gaps between its marks, so its centre is a mean and needn't be a level. Weight in a distant band can pull a mark far out, and the centre too.", "Densities of states are of both spins, and are converged to about 5%, except beside narrow peaks and in dips. Those at the Fermi level are averaged over about 0.1 eV, so beside a steep edge they take in its tail.", "The rest of the states lies in shells that aren't named, such as most elements' outer s, or in no orbital, as between the atoms. Most metals' empty p shells aren't projected on, so their neighbours' counts and shares take in part of that weight."], "structure": {"cell": {"a": 9.073, "b": 7.464, "c": 9.455}, "sites": [["Pd", "4c", 0.0503, 0.25, 0.1641], ["Pd", "4c", 0.0591, 0.25, 0.4694], ["Pd", "4c", 0.3506, 0.25, 0.5679], ["Pd", "8d", 0.1016, 0.566, 0.3191], ["Pd", "8d", 0.1126, 0.0574, 0.9062], ["Pd", "8d", 0.1826, 0.5588, 0.6229], ["Si", "4c", 0.1294, 0.25, 0.7114], ["Si", "4c", 0.2733, 0.25, 0.3217]], "relaxed_in": "r²SCAN", "starting_structure": "a calculated one from the Materials Project"}, "values": {"filled_shells": {"Pd 4d": {"electrons_per_atom": 9.3, "centre_eV": -2.84, "lower_mark_eV": -5.0, "upper_mark_eV": -0.9}, "Si 3p": {"electrons_per_atom": 2.6, "centre_eV": -4.79, "lower_mark_eV": -6.2, "upper_mark_eV": -1.5}}, "states_at_the_fermi_level_per_eV_per_atom": 0.42, "mean_states_per_eV_per_atom_in_ranges_from_the_fermi_level": {"−1.5 to 0 eV": 1.24, "−0.3 to 0 eV": 0.44, "0 to 0.3 eV": 0.39, "0 to 1.5 eV": 0.33}, "shares_at_the_fermi_level_percent": {"Pd 4d": 64, "Si 3p": 13, "the rest": 23}, "states_at_the_fermi_level_per_eV_per_atom_of_its_element": {"Pd 4d": 0.33, "Si 3p": 0.31}}, "ground_state": {"method": "r²SCAN", "program": "our DFT code", "energy_above_hull_meV_per_atom": 0, "magnetic_order": "none"}, "notes_on_the_results": {"notes": ["Within 1.5 eV of the Fermi level the density of states, per eV and atom and averaged over about 0.1 eV, is highest (1.71) at −0.85 eV. Within 1.5 eV of the Fermi level it is lowest (0.27) at the upper end of that range."]}, "run_times": {"this_property": ["Our DFT code, r²SCAN single point with density of states (44 atoms, 80 k-points, 504-point k-mesh for the density of states): 4.8 min on 16 vCPUs (AMD EPYC)."]}}